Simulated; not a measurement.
{"formula": "Na4PdGeO6", "space_group": "C2", "property": "band gap", "method": {"name": "HSE06, without phonons or spin–orbit coupling, but for the values that name the coupling", "program": "dft", "known_error": "We have no test on such crystals, and in our tests on nine compounds of Pd, Pt or Ir without moments, none an oxide, fluoride or chloride, HSE06 missed the measured gap by 0.3 eV on average, either way."}, "notes": ["If this gap lies between the filled and the empty d levels of Pd, excitations within that shell can absorb light far below it.", "HSE06's band edges were sought on its k-mesh, at points where the ground state's bands lie at or near their edges, and where its own levels pointed to a narrower gap. So a place that symmetry doesn't fix is usually taken from those bands, and is only rough.", "Coordinates of k are in the reciprocal axes of the conventional cell."], "values": {"band_gap_eV": 3.32, "gap_type": "indirect", "valence_top_at": "near k = (0.3, 1, −0.07)", "conduction_bottom_at": "near k = (0.73, 0, −0.33)", "least_direct_gap_eV": 3.38, "least_direct_gap_at": "near k = (0.68, 0, −0.27)", "band_gap_with_spin_orbit_eV": 3.28}, "structure": {"cell": {"a": 5.287, "b": 9.158, "c": 5.61, "beta": 108.71}, "sites": [["Na", "2a", 0, 0, 0], ["Na", "2a", 0, 0.3156, 0], ["Na", "2a", 0, 0.6642, 0], ["Na", "2b", 0, 0.1587, 0.5], ["Pd", "2b", 0, 0.826, 0.5], ["Ge", "2b", 0, 0.4917, 0.5], ["O", "4c", 0.1987, 0.6514, 0.704], ["O", "4c", 0.2335, 0.477, 0.2966], ["O", "4c", 0.2436, 0.3482, 0.7041]], "relaxed_in": "r²SCAN", "starting_structure": "a calculated one from the Open Quantum Materials Database"}, "ground_state": {"method": "r²SCAN", "program": "dft", "energy_above_hull_meV_per_atom": 19, "band_gap_eV": 2.03, "magnetic_order": "none"}, "notes_on_the_results": {"notes": ["The gap with spin–orbit coupling is HSE06's, less the 0.04 eV that the coupling takes from the gap in r²SCAN on this structure."]}, "run_times": {"this_property": ["HSE06 single point with band energies (12 atoms, 80 k-points, bands at 6 k-points): 25 s on 16 vCPUs (Intel Xeon).", "r²SCAN+SOC single point with band energies (12 atoms, 80 k-points, with a search for the band edges over many further k-points): 22 s on 16 vCPUs (AMD EPYC).", "Together these used 13 vCPU-minutes.", "Of these, the runs added for a study of the band edges with spin–orbit coupling (methods run: r²SCAN+SOC) used 5.9 vCPU-minutes.", "A calculation may also rest on runs that weren't added for it."]}}